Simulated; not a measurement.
{"formula": "Hf2ZrFe2Pd2As4", "space_group": "Pm", "property": "relaxed structure and formation energy", "method": {"name": "r²SCAN", "program": "dft", "known_error": "On magnetic metals in our tests, it missed measured formation enthalpies by 0.08 eV per atom and volumes by 2% on average. Its competing phases and elements may have used any of our builds. Put on one zero, their energies agreed within 0.13 meV per atom in nine of ten, but about one magnetic run in fifty ended in another state."}, "notes": ["A learned potential took the relaxation's first steps, and DFT finished it. No distortion of lower symmetry was looked for, except any that an order of spins or orbitals brings, so the crystal may be unstable against one.", "The values with spin–orbit coupling rest on a further run, with no atom moved and the spins started along c. All the others leave it out.", "The hull is built from a list of measured and predicted phases of these elements, in the same method. Most of those were relaxed by a learned potential and then loosely by DFT, which in a few left the potential's cell as it was.", "In our tests the cohesive energies of 22 transition metals missed by 0.4 eV per atom on average, and a compound carries its elements' errors in proportion.", "The states at the Fermi level are averaged over about 0.1 eV.", "A label such as Hf1 counts that element's sites, in the structure's order.", "Our list of phases has no other structure of this formula, so none was compared.", "r²SCAN puts the magnetic metals Cr, Fe and Co too low in energy beside many of their compounds, so one that has been made can seem unstable, most of all where that element is among its competing phases. In our tests, the formation energies of CoSb, Co₂P, Zr₂Co, HfCo₂, FeGe, FeSi and Cr₃Si lay about 0.1 to 0.2 eV per atom above measured ones, but those of Pt's alloys with Cr or Fe (CrPt₃, FePt, FePt₃ and Fe₃Pt) lay about as far below.", "r²SCAN can give a metal moments that are too large, or that the real one lacks, and can choose the wrong order."], "structure": {"cell": {"a": 6.575, "b": 3.831, "c": 7.585, "beta": 88.5}, "sites": [["Hf", "1a", 0, 0, 0], ["Hf", "1b", 0.4153, 0.5, 0.5024], ["Zr", "1a", 0.5055, 0, 0.1369], ["Fe", "1a", 0.5654, 0, 0.7782], ["Fe", "1b", 0.3466, 0.5, 0.8642], ["Pd", "1a", 0.1011, 0, 0.3829], ["Pd", "1b", 0.8027, 0.5, 0.2582], ["As", "1a", 0.1944, 0, 0.698], ["As", "1a", 0.7082, 0, 0.4717], ["As", "1b", 0.2123, 0.5, 0.1761], ["As", "1b", 0.7263, 0.5, 0.9186]], "relaxed_in": "r²SCAN", "before_relaxation": {"source": "a calculated one from the Open Quantum Materials Database", "space_group": "Pm", "cell": {"a": 6.54, "b": 3.868, "c": 7.512, "beta": 90.02}, "sites": [["Hf", "1a", 0, 0, 0], ["Hf", "1b", 0.4369, 0.5, 0.5113], ["Zr", "1a", 0.5116, 0, 0.1398], ["Fe", "1a", 0.5834, 0, 0.777], ["Fe", "1b", 0.3517, 0.5, 0.8722], ["Pd", "1a", 0.1172, 0, 0.3875], ["Pd", "1b", 0.815, 0.5, 0.2621], ["As", "1a", 0.2177, 0, 0.707], ["As", "1a", 0.7296, 0, 0.4812], ["As", "1b", 0.2209, 0.5, 0.1786], ["As", "1b", 0.7263, 0.5, 0.9105]]}}, "values": {"formation_energy_eV_per_atom": -0.735, "energy_above_hull_meV_per_atom": 49, "cohesive_energy_eV_per_atom": 5.05, "band_gap_eV": 0.0, "states_at_fermi_level_per_eV_per_atom": 0.17, "unenhanced_sommerfeld_coefficient_mJ_per_K2_per_mol_of_atoms": 0.4, "density_g_per_cm3": 9.32, "volume_Å3_per_atom": 17.36, "magnetic_order": "ferromagnetic", "kind_of_order_is_decided_in_this_method": true, "net_moment_μB_per_formula_unit": 4.14, "formation_energy_with_spin_orbit_eV_per_atom": -0.733, "band_gap_with_spin_orbit_eV": 0.0, "states_at_fermi_level_with_spin_orbit_per_eV_per_atom": 0.18, "dimensions_of_bonding": 3, "is_polar": true, "nearest_neighbours_Å": {"Fe–As": 2.45, "Fe–Fe": 2.47, "Pd–As": 2.48, "Hf–As": 2.59, "Zr–As": 2.73}, "neighbours": {"Hf1": "5 As (1 at 2.59, 2 at 2.71 and 2 at 2.74 Å), 3 Pd (1 at 3.00 and 2 at 3.01 Å), 3 Fe (2 at 3.13 and 1 at 3.35 Å) and 2 Zr at 3.39 and 3.51 Å", "Hf2": "5 As (2 at 2.72, 2 at 2.81 and 1 at 2.84 Å), 3 Fe (1 at 2.77 and 2 at 3.02 Å), 3 Pd (2 at 2.98 and 1 at 3.11 Å) and 2 Zr at 3.41 Å [1 more As at 3.81 Å]", "Zr": "5 As (2 at 2.73 and 3 at 2.90 Å), 3 Fe (1 at 2.74 and 2 at 3.03 Å), 3 Pd (2 at 2.90 and 1 at 3.21 Å) and 4 Hf (1 at 3.39, 2 at 3.41 and 1 at 3.51 Å)", "Fe1": "4 As (2 at 2.45, 1 at 2.48 and 1 at 2.53 Å), 2 Fe at 2.47 Å, 1 Zr at 2.74 Å and 3 Hf (2 at 3.02 and 1 at 3.35 Å)", "Fe2": "2 Fe at 2.47 Å, 4 As (1 at 2.50, 2 at 2.52 and 1 at 2.54 Å), 3 Hf (1 at 2.77 and 2 at 3.13 Å) and 2 Zr at 3.03 Å [FeAs₄ tetrahedron, angles 99 to 119°]", "Pd1": "4 As (1 at 2.48, 2 at 2.57 and 1 at 2.65 Å), 2 Pd at 2.92 Å, 3 Hf (2 at 2.98 and 1 at 3.00 Å) and 1 Zr at 3.21 Å [PdAs₄ tetrahedron, angles 91 to 121°]", "Pd2": "4 As (2 at 2.57, 1 at 2.64 and 1 at 2.75 Å), 2 Zr at 2.90 Å, 2 Pd at 2.92 Å and 3 Hf (2 at 3.01 and 1 at 3.11 Å)", "As1": "1 Pd at 2.48 Å, 3 Fe (2 at 2.52 and 1 at 2.53 Å) and 3 Hf (1 at 2.59 and 2 at 2.81 Å)", "As2": "1 Fe at 2.48 Å, 3 Pd (2 at 2.57 and 1 at 2.65 Å), 2 Hf at 2.72 Å and 1 Zr at 2.90 Å", "As3": "1 Fe at 2.50 Å, 3 Pd (2 at 2.57 and 1 at 2.75 Å), 2 Zr at 2.73 Å and 3 Hf (2 at 2.74 and 1 at 2.84 Å)", "As4": "3 Fe (2 at 2.45 and 1 at 2.54 Å), 1 Pd at 2.64 Å, 2 Hf at 2.71 Å and 2 Zr at 2.90 Å"}, "shortest_distances_of_other_pairs_Å": {"Hf–Hf": 3.83, "Zr–Zr": 3.83}, "lowest_mixture_of_other_formulas": [{"formula": "Hf3Pd4As4", "space_group": "Pm", "share_of_atoms": 0.449, "formation_energy_eV_per_atom": -0.847, "structure_is_from": "OQMD"}, {"formula": "Fe14As", "space_group": "P-1", "share_of_atoms": 0.195, "formation_energy_eV_per_atom": -0.029, "structure_is_from": "our own calculations"}, {"formula": "ZrAs", "space_group": "P6_3/mmc", "share_of_atoms": 0.182, "formation_energy_eV_per_atom": -1.332, "structure_is_from": "the Materials Project"}, {"formula": "HfAs", "space_group": "P6_3/mmc", "share_of_atoms": 0.119, "formation_energy_eV_per_atom": -1.151, "structure_is_from": "the Materials Project"}, {"formula": "PdAs2", "space_group": "Pa-3", "share_of_atoms": 0.056, "formation_energy_eV_per_atom": -0.345, "structure_is_from": "the Materials Project"}], "energy_above_that_mixture_meV_per_atom": 49}, "notes_on_the_results": {"notes": ["Through its 5 As, Hf1 shares edges with 2 Hf, 2 Zr, 3 Fe and 3 Pd, and corners with 4 Hf (Hf–As–Hf 133 to 135°), 4 Zr, 5 Fe and 3 Pd. Through its 5 As, Hf2 shares edges with 2 Hf, 2 Zr, 3 Fe and 3 Pd, and corners with 4 Hf (Hf–As–Hf 133 to 135°), 3 Fe and 5 Pd. Through its 5 As, Zr shares edges with 4 Hf, 2 Zr, 3 Fe and 3 Pd, and corners with 4 Hf, 3 Fe and 5 Pd. Through its 4 As, Fe1 shares edges with 3 Hf, 1 Zr and 2 Fe, and corners with 3 Hf, 3 Zr, 2 Fe (Fe–As–Fe 103°) and 6 Pd. Through its 4 As, Fe2 shares edges with 3 Hf, 2 Zr and 2 Fe, and corners with 5 Hf, 2 Fe (Fe–As–Fe 99°) and 6 Pd. Through its 4 As, Pd1 shares edges with 3 Hf, 1 Zr and 2 Pd, and corners with 5 Hf, 3 Zr, 6 Fe and 2 Pd (Pd–As–Pd 96°). Through its 4 As, Pd2 shares edges with 3 Hf, 2 Zr and 2 Pd, and corners with 3 Hf, 2 Zr, 6 Fe and 2 Pd (Pd–As–Pd 96°).", "The formation energy is relative to hcp Hf, ω-Zr (lower in r²SCAN than its usual form), ferromagnetic bcc Fe, fcc Pd (ferromagnetic in r²SCAN, unlike the real metal; the moments lower that metal by about 10 meV per Pd atom) and black As (not its usual form).", "It has no gap, as the valence and conduction bands overlap, by at least 0.48 eV.", "With spin–orbit coupling it has no gap, as the valence and conduction bands, of both spins together, overlap by at least 0.46 eV. Without it there is none, as they overlap by at least 0.48 eV. The two overlaps come from different k-points, so a change in them needn't all be the coupling's."]}, "run_times": {"relaxation_and_ground_state": ["The learned potential PET-OMat, first guess at the structure, which DFT may not use (11 atoms): 8 s on 4 vCPUs (AMD EPYC).", "r²SCAN single point, 2 runs (11 atoms): 30 s (48 k-points, spin-polarised) and 38 s (240 k-points, light settings) on 4 vCPUs (AMD EPYC).", "r²SCAN single point, 21 runs (spin-polarised): from 18 s (11 atoms, 240 k-points, light settings) to 5.0 min (44 atoms, 120 k-points) on 16 vCPUs (AMD EPYC), summing to 26 min.", "r²SCAN relaxation, 4 runs (spin-polarised): from 70 s (22 atoms, 100 k-points, 6 steps) to 2.9 min (22 atoms, 5×5×5 k-mesh, 9 steps) on 16 vCPUs (AMD EPYC), summing to 7.2 min.", "r²SCAN single point with band energies, 3 runs (11 atoms, 480 k-points, spin-polarised): from 45 s (bands at 30 k-points) to 1.8 min (bands at 335 k-points) on 16 vCPUs (AMD EPYC), summing to 3.5 min.", "r²SCAN single point with density of states (11 atoms, 96 k-points, 768-point k-mesh for the density of states, spin-polarised): 36 s on 16 vCPUs (AMD EPYC).", "r²SCAN+SOC single point with density of states (11 atoms, 96 k-points, 768-point k-mesh for the density of states): 2.3 min on 16 vCPUs (AMD EPYC).", "r²SCAN+SOC single point with band energies (11 atoms, 96 k-points, bands at 17 k-points): 52 s on 16 vCPUs (AMD EPYC).", "Together these used 11 vCPU-hours."]}}